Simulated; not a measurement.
{"formula": "CsRb2At3", "space_group": "P-3m1", "property": "electric field gradients and quadrupole couplings", "method": {"name": "r²SCAN+rVV10", "program": "dft", "known_error": "In our tests on 74 crystals, 83 quadrupole couplings of various elements lay typically 10% from the measured ones, and within 25% four times in five, though small ones can be far off."}, "notes": ["The gradients are for atoms at rest. Vzz is the tensor's principal value of largest size. A coupling is the size of eQVzz/h, for the isotope's tabulated quadrupole moment Q (Stone, IAEA, INDC(NDS)-0833, 2021). A site's number counts its element's sites in the structure's order.", "Spin–orbit coupling is left out, which can move the gradients at and beside At. In our tests it moved some heavy elements' by next to nothing, and Bi's in Bi₂Se₃ by over half.", "We haven't compared a gradient at At1 and At2 with measurement, so the known error doesn't cover it.", "The remaining notes are on the crystal's structure and ground state.", "Nearly all the compounds of At from which the hull is built are copies of like elements' compounds, so a missing competing phase is likelier than usual.", "Spin–orbit coupling, left out unless a result names it, is strong in At. In our r²SCAN tests it raised four astatides' formation energies by 0.2 eV per At atom, lowered KAtF₄'s by as much, and narrowed the astatides' gaps by up to 0.9 eV.", "The gap in r²SCAN+rVV10 is typically 20 to 30% too narrow, by our tests.", "With spin–orbit coupling a gap in r²SCAN+rVV10 is usually too narrow, so it needn't be nearer the real one than the gap without."], "structure": {"cell": {"a": 5.36, "c": 13.176}, "sites": [["Cs", "1a", 0, 0, 0], ["Rb", "2d", "1/3", "2/3", 0.3397], ["At", "1b", 0, 0, 0.5], ["At", "2d", "1/3", "2/3", 0.8204]], "relaxed_in": "r²SCAN+rVV10", "starting_structure": "a guess, made by putting other elements into another crystal's structure, with its cell estimated from like compounds, by learned potentials and a fit to DFT's volumes"}, "values": {"sites": {"Cs": {"Vzz_1e21_V_per_m2": -1.68, "asymmetry": 0.0, "isotope": "133Cs", "quadrupole_coupling_size_MHz": 0.139, "highest_NQR_line_MHz": 0.03}, "Rb": {"Vzz_1e21_V_per_m2": 0.36, "asymmetry": 0.0, "Vzz_axis": "along c", "isotope": "87Rb", "quadrupole_coupling_size_MHz": 1.15, "highest_NQR_line_MHz": 0.573}, "At1": {"Vzz_1e21_V_per_m2": -2.33, "asymmetry": 0.0}, "At2": {"Vzz_1e21_V_per_m2": 0.88, "asymmetry": 0.0}}}, "ground_state": {"method": "r²SCAN+rVV10", "program": "dft", "energy_above_hull_meV_per_atom": 16, "magnetic_order": "none"}, "run_times": {"this_property": ["r²SCAN+rVV10 single point with electric field gradients (6 atoms, 144 k-points): 24 s on 4 vCPUs (Intel Xeon)."]}}